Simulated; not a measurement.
{"formula": "Sr4Nb3O10(PO4)", "space_group": "P1", "property": "Bader charges", "method": {"name": "r²SCAN, with Bader's analysis of the density", "program": "our DFT code", "known_error": "In our tests on over 100 crystals, our DFT code's and VASP's mean charges of an element differed by 0.01 e in the median, and by about 0.3 e at most, in perchlorates, where our DFT code's match a calculation with all the electrons."}, "notes": ["Sites are numbered by element in the order of the structure's list, and are given only where an element's atoms differ by 0.05 e or more.", "A Bader charge is not an oxidation state: in a salt it's usually smaller, and in an alloy it also counts how the atoms share the space.", "Our own script averages the atoms' charges, and gives any maximum of the density on a bond between two like atoms of a non-metal or metalloid to those atoms.", "The remaining notes are on the crystal's structure and ground state.", "The gap in r²SCAN is typically 20 to 30% too narrow, by our tests."], "values": {"mean_charges_e": {"Sr": 1.67, "Nb": 2.82, "P": 3.86, "O": -1.36}, "charges_of_unlike_sites_e": {"Sr1": 1.65, "Sr2": 1.64, "Sr3": 1.68, "Sr4": 1.7, "O1": -1.31, "O2": -1.29, "O3": -1.3, "O4": -1.59, "O5": -1.57, "O6": -1.51, "O7": -1.18, "O8": -1.33, "O9": -1.31, "O10": -1.27, "O11": -1.28, "O12": -1.24, "O13": -1.23, "O14": -1.58}, "mean_basin_volumes_Å3": {"Sr": 16.8, "Nb": 9.2, "P": 2.8, "O": 14.5}}, "structure": {"cell": {"a": 4.076, "b": 5.677, "c": 13.172, "alpha": 95.17, "beta": 97.86, "gamma": 90.86}, "sites": [["Sr", "1a", 0, 0, 0], ["Sr", "1a", 0.1243, 0.5547, 0.2395], ["Sr", "1a", 0.2795, 0.0986, 0.5545], ["Sr", "1a", 0.8259, 0.6455, 0.7341], ["Nb", "1a", 0.5157, 0.4925, 0.0152], ["Nb", "1a", 0.6071, 0.0441, 0.2371], ["Nb", "1a", 0.7543, 0.5875, 0.4594], ["P", "1a", 0.2827, 0.1393, 0.7929], ["O", "1a", 0.0474, 0.4723, 0.027], ["O", "1a", 0.1327, 0.0244, 0.2225], ["O", "1a", 0.2208, 0.5827, 0.4385], ["O", "1a", 0.3169, 0.3544, 0.7313], ["O", "1a", 0.3655, 0.9166, 0.7264], ["O", "1a", 0.4671, 0.1961, 0.9069], ["O", "1a", 0.5308, 0.6981, 0.9185], ["O", "1a", 0.5932, 0.2045, 0.1085], ["O", "1a", 0.5918, 0.7195, 0.1338], ["O", "1a", 0.6673, 0.3316, 0.32], ["O", "1a", 0.6811, 0.8179, 0.3364], ["O", "1a", 0.7689, 0.3537, 0.5476], ["O", "1a", 0.7776, 0.8384, 0.5575], ["O", "1a", 0.9336, 0.0892, 0.8139]], "relaxed_in": "r²SCAN", "starting_structure": "a calculated one from the Alexandria database"}, "ground_state": {"method": "r²SCAN", "program": "our DFT code", "energy_above_hull_meV_per_atom": 63, "magnetic_order": "none"}, "run_times": {"this_property": ["Our DFT code, r²SCAN single point with Bader charges (22 atoms, 140 k-points): 34 s on 16 vCPUs (AMD EPYC)."]}}